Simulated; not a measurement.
{"formula": "GdBrCl2", "space_group": "C2/m", "property": "magnetic ground state among collinear orders", "method": {"name": "r²SCAN+rVV10", "program": "dft", "known_error": "On compounds whose moments are Gd's in our tests, it told rightly whether a magnet has a net moment or is an antiferromagnet in 74 of 88, and gave a net moment to 14 of the 68 antiferromagnets. Its competing phases and elements may have used any of our builds. Put on one zero, their energies agreed within 0.13 meV per atom in nine of ten, but about one magnetic run in fifty ended in another state."}, "notes": ["The moments are spins alone, and a site's is that within a sphere whose radius is about 0.4 of its atom's shortest bond.", "The gap of a halide in r²SCAN+rVV10 is typically 25 to 35% too narrow, by our tests."], "caution": "Some of these results are doubtful; see the notes after them.", "values": {"magnetic_order": "antiferromagnetic", "kind_of_order_is_decided_in_this_method": true, "net_moment_μB_per_formula_unit": 0.0, "site_moments_μB": {"Gd": [6.95, -6.95]}, "list_of_orders": [{"order": "the ground state's order (spins opposed in all of the Gd–Gd pairs at 4.03 Å, all at 4.15 Å and none at 6.40 Å)", "energy_meV_per_magnetic_atom": -2.0}, {"order": "spins opposed in all of the Gd–Gd pairs at 4.03 Å, all at 4.15 Å and all at 6.40 Å", "energy_meV_per_magnetic_atom": -2.0}, {"order": "spins opposed in all of the Gd–Gd pairs at 4.03 Å, none at 4.15 Å and all at 6.40 Å", "energy_meV_per_magnetic_atom": -1.4}, {"order": "spins opposed in all of the Gd–Gd pairs at 4.03 Å, none at 4.15 Å and none at 6.40 Å", "energy_meV_per_magnetic_atom": -1.4}, {"order": "parallel spins", "energy_meV_per_magnetic_atom": 0}]}, "structure": {"cell": {"a": 6.923, "b": 12.408, "c": 6.402, "beta": 109.93}, "sites": [["Gd", "4g", 0, 0.1672, 0], ["Br", "4i", 0.2332, 0, 0.2689], ["Cl", "8j", 0.244, 0.1829, 0.7554]], "relaxed_in": "r²SCAN+rVV10", "starting_structure": "a calculated one from the Open Quantum Materials Database"}, "ground_state": {"method": "r²SCAN+rVV10", "program": "dft", "energy_above_hull_meV_per_atom": 52}, "notes_on_the_results": {"notes": ["By their coarse meshes of k-points, the list's energies can be several meV off.", "Another structure of this formula, one built by analogy with a form of PrBrCl₂, in space group Pm, lies 41 meV per atom below the crystal.", "Spins are opposed in all of the Gd–Gd pairs at 4.03 Å and in all at 4.15 Å. The spins form alternating (010) layers, 2.1 to 4.1 Å apart.", "This is the lowest state found from 17 collinear starts. The list's distances and energies, per Gd, are from rougher runs with fewer k-points, on the structure relaxed from parallel spins. With the two compared states relaxed and with the full k-points, this state lies 2.0 meV per Gd below parallel spins. The list leaves out further states, from −1.3 up."]}}